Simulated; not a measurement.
{"formula": "Y4NS3", "space_group": "I4/mmm", "property": "orbital make-up of the electronic states", "method": {"name": "r²SCAN, with Löwdin's projections of the states", "program": "our DFT code", "known_error": "In our tests on 61 crystals, our DFT code and VASP agreed within 0.05 eV on a centre and 1 point on a share nine times in ten, but another choice of orbitals often changes a share by 10 to 60% of itself, and typically moves a centre by 0.1 eV, or by 0.3 for an early metal's d and 0.7 for a metal's p."}, "notes": ["Our DFT code projects the states on free atoms' orbitals, made orthogonal by Löwdin's method, and our own script averages over energy, so counts and shares are approximate.", "A shell's centre is the mean energy of the middle 80% of its filled states, over all its element's atoms, and its marks are the means around their 10% and 90% points. Its count includes its share of the bonds, so a formally empty shell has one too.", "What a shell has below the lowest energy that is counted, as in the 2s bands of N, O and F, is left out, so its count can be short.", "Energies are from the Fermi level, and states are counted down to −12 eV. A shell may have gaps between its marks, so its centre is a mean and needn't be a level. Weight in a distant band can pull a mark far out, and the centre too.", "Densities of states are of both spins, and are converged to about 5%, except beside narrow peaks and in dips. Those at the Fermi level are averaged over about 0.1 eV, so beside a steep edge they take in its tail.", "The rest of the states lies in shells that aren't named, such as most elements' outer s, or in no orbital, as between the atoms. Most metals' empty p shells aren't projected on, so their neighbours' counts and shares take in part of that weight.", "The d shell of Y is wide enough to take in part of the neighbours' states, so its weight in the filled states and at the Fermi level can be too high."], "values": {"filled_shells": {"Y 4d": {"electrons_per_atom": 1.8, "centre_eV": -3.62, "lower_mark_eV": -6.4, "upper_mark_eV": -0.3}, "N 2p": {"electrons_per_atom": 4.1, "centre_eV": -3.69, "lower_mark_eV": -4.2, "upper_mark_eV": -3.3}, "S 3p": {"electrons_per_atom": 4.6, "centre_eV": -5.59, "lower_mark_eV": -6.7, "upper_mark_eV": -4.5}}, "states_at_the_fermi_level_per_eV_per_atom": 0.34, "mean_states_per_eV_per_atom_in_ranges_from_the_fermi_level": {"−1.5 to 0 eV": 0.23, "−0.3 to 0 eV": 0.33, "0 to 0.3 eV": 0.38, "0 to 1.5 eV": 0.49}, "shares_at_the_fermi_level_percent": {"Y 4d": 85, "S 3p": 6, "N 2p": 3, "the rest": 7}, "states_at_the_fermi_level_per_eV_per_atom_of_its_element": {"Y 4d": 0.58, "N 2p": 0.071, "S 3p": 0.054}}, "structure": {"cell": {"a": 5.409, "c": 10.765}, "sites": [["Y", "4c", 0, 0.5, 0], ["Y", "4e", 0, 0, 0.2182], ["N", "2a", 0, 0, 0], ["S", "2b", 0, 0, 0.5], ["S", "4d", 0, 0.5, 0.25]], "relaxed_in": "r²SCAN", "starting_structure": "a calculated one from the Open Quantum Materials Database"}, "ground_state": {"method": "r²SCAN", "program": "our DFT code", "energy_above_hull_meV_per_atom": 99, "magnetic_order": "none"}, "notes_on_the_results": {"notes": ["Within 1.5 eV of the Fermi level the density of states, per eV and atom and averaged over about 0.1 eV, is highest (0.60) at the upper end of that range. Within 1.5 eV of the Fermi level it is lowest (0.11) at the lower end of that range."]}, "run_times": {"this_property": ["Our DFT code, r²SCAN single point with density of states (8 atoms, 8×8×8 k-mesh, 14×14×14 k-mesh for the density of states): 11 s on 16 vCPUs (Intel Xeon)."]}}